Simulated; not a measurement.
{"formula": "MoO3", "space_group": "Pna2_1", "property": "point defect", "of": {"defect": "interstitial H"}, "method": {"name": "r²SCAN supercell at one k-point, searched from several starting structures in PBEsol, corrected for its size, and set against HSE06's band edges", "program": "VASP 6.6.1, with our DFT code for the band edges and the permittivity, and pydefect 0.10.1 for the correction", "known_error": "Hydrogen's levels were 0.07 eV from measured ones on average in eight semiconductors, though in wide gaps it came out deep where a shallow state is also seen; formation energies were 0.5 eV off for Schottky and Frenkel pairs, nearly all in halides, and a like calculation of neutral oxygen vacancies was 0.8 eV off."}, "notes": ["Charges from +1 to −1 were calculated, in a supercell of 64 atoms whose images lie 10.6 Å apart. There, at one mean-value k-point, away from Γ, VASP relaxed twelve defect structures with PBEsol, and then, with r²SCAN, the best at each charge that the defect held. A relaxation stops, often at its first step in the second functional, once it is predicted to gain under 4 meV more in the first or 8 meV in the second, and that gain is counted. One that runs out of steps may have up to 50 meV left. The size correction (after Kumagai and Oba) uses a static permittivity of 10 to 125 by axis.", "Only its likeliest places were calculated, so a lower one may have been missed. Only the nearest neighbours are listed, so longer bonds may be left out. In such a compound of Mo, HSE06's gap may be too wide as well as too narrow, and the levels' depths err with it. The edges' error also passes into the formation energies of charged states, and of those with a shallow or localised carrier.", "The remaining notes are on the crystal's structure and ground state.", "The gap in r²SCAN is typically 20 to 30% too narrow, by our tests."], "caution": "Some of these results are doubtful; see the notes after them.", "structure": {"cell": {"a": 5.587, "b": 5.423, "c": 7.163}, "sites": [["Mo", "4a", 0.0834, 0.006, 0], ["O", "4a", 0.0083, 0.9309, 0.2479], ["O", "4a", 0.1987, 0.2867, 0.4594], ["O", "4a", 0.2488, 0.271, 0.0362]], "relaxed_in": "r²SCAN", "starting_structure": "a calculated one from the Materials Project"}, "values": {"host_band_gap_eV": 3.08, "stable_charges": [1, 0], "transition_levels": [{"charges": "+1/0", "above_valence_band_eV": 3.06, "below_conduction_band_eV": 0.02, "kind": "shallow donor"}], "formation_energy_with_fermi_level_at_valence_band_top_eV": {"+1": -2.16, "0": 0.9}, "formation_energy_with_fermi_level_in_mid_gap_eV": -0.62, "growth_for_these_energies": {"favours_the_defect": "most", "chemical_potentials_from_elements_at_0_K_eV": {"H": -0.96}, "in_equilibrium_with": ["solid Mo₉O₂₆ from the Materials Project", "solid MoO₃·2H₂O from the Materials Project"]}}, "ground_state": {"method": "r²SCAN", "program": "our DFT code", "energy_above_hull_meV_per_atom": 0, "magnetic_order": "none"}, "notes_on_the_results": {"notes": ["Aligned by the mean electrostatic potential, HSE06's valence-band top lies 0.65 eV below r²SCAN's, and its conduction-band bottom 0.24 eV above r²SCAN's, whose gap is 2.19 eV with the supercell's settings. Unless it is said below, a deep level stays put while those edges move, so its depth changes by that edge's shift.", "The level (+1/0) is shallow: no deeper state of its electron was found by a search that began in PBEsol, and a hydrogen-like model with a calculated band mass of 0.61 free-electron masses binds it by roughly 0.016 eV.", "At a charge of +1, it has 1 O at 0.97 Å.", "From H₂ gas at 1000 K and 1 bar, whatever else that would form, H⁺ costs −2.41 eV with the Fermi level at the valence-band top.", "With the Fermi level at the valence-band top, the formation energy is 5.87 eV at a charge of −1. By these runs that charge is never stable, and in a larger cell the defect may not keep it.", "H₂ and O₂ are taken as no richer than at 1000 K and 1 bar, and all else is at 0 K. Steam and hydrogen's other gaseous compounds are counted only as solids at 0 K, so in a crystal that hydrogen reduces easily the true formation energy is higher. With the Fermi level less than 2.16 eV above the valence-band top its energy is below zero, so it would form until it had pushed the Fermi level back.", "The remaining notes are on the crystal's structure and ground state.", "The crystal's relaxation began in space group Pc with 16 atoms in the primitive cell, and ended within 0.03 Å of the higher symmetry of space group Pna2_1."]}, "run_times": {"this_property": ["Our DFT code, r²SCAN single point (16 atoms, 48 k-points): 7 s on 4 vCPUs (AMD EPYC).", "Our DFT code, HSE06 single point with band energies (16 atoms, 54 k-points, bands at 3 k-points): 83 s on 16 vCPUs (AMD EPYC).", "Our DFT code, r²SCAN single point with band energies (16 atoms, 96 k-points, bands at 4 k-points): 16 s on 4 vCPUs (AMD EPYC).", "Our DFT code, r²SCAN DFPT Γ-point phonons, permittivity and Born charges with their ground state (16 atoms, 72 k-points, further k-points of its own for the field's response): 53 s on 16 vCPUs (AMD EPYC).", "Our DFT code, r²SCAN DFPT Γ-point phonons with their ground state (16 atoms, 280 k-points): 2.0 min on 16 vCPUs (AMD EPYC).", "pydefect, finite-size charge corrections, 15 runs: 2 to 3 s each on 4 vCPUs (AMD EPYC), summing to 39 s.", "Its runs, timed or not, include those on the perfect crystal, and any on an element, but not those behind its hull of competing phases."]}}